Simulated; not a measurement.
{"formula": "YPdBi", "space_group": "P6_3mc", "property": "electric field gradients and quadrupole couplings", "method": {"name": "r²SCAN", "program": "our DFT code", "known_error": "In our tests on 74 crystals, 83 quadrupole couplings of various elements lay typically 10% from the measured ones, and within 25% four times in five, though small ones can be far off."}, "notes": ["The gradients are for atoms at rest. Vzz is the tensor's principal value of largest size. A coupling is the size of eQVzz/h, for the isotope's tabulated quadrupole moment Q (Stone, IAEA, INDC(NDS)-0833, 2021, and for Bi arXiv:2503.19488). The gradients are calculated with harder PAW data than usual, which can change the gradients at elements other than Bi by about a tenth.", "Spin–orbit coupling is left out, which can move the gradients at and beside Bi. In our tests it moved some heavy elements' by next to nothing, and Bi's in Bi₂Se₃ by over half.", "The gradient at Pd is what is left of large parts that cancel. In our repeats of gradients over 0.3 × 10²¹ V/m² that passed our other checks, our DFT code's and VASP's sizes differed by over a quarter at 3 of 36 sites of Pd and 12 of 55 of Pt."], "caution": "Some of these results are doubtful; see the notes after them.", "structure": {"cell": {"a": 4.666, "c": 7.624}, "sites": [["Y", "2a", 0, 0, 0], ["Pd", "2b", "1/3", "2/3", 0.1518], ["Bi", "2b", "1/3", "2/3", 0.7697]], "relaxed_in": "r²SCAN", "starting_structure": "a calculated one from the Alexandria database"}, "values": {"sites": {"Y": {"Vzz_1e21_V_per_m2": 1.9, "asymmetry": 0.0}, "Pd": {"Vzz_1e21_V_per_m2": -1.96, "asymmetry": 0.0, "isotope": "105Pd", "quadrupole_coupling_size_MHz": 31.3, "highest_NQR_line_MHz": 9.39}, "Bi": {"Vzz_1e21_V_per_m2": 15.8, "asymmetry": 0.0, "Vzz_axis": "along c (towards a neighbouring Pd)", "isotope": "209Bi", "quadrupole_coupling_size_MHz": 161, "highest_NQR_line_MHz": 26.9}}}, "ground_state": {"method": "r²SCAN", "program": "our DFT code", "energy_above_hull_meV_per_atom": 91, "magnetic_order": "none"}, "notes_on_the_results": {"notes": ["By Löwdin's projections, Bi's p orbital along the axis of Vzz holds 1.21 electrons, and the two across it 1.29 each on average. These counts move charge from anions to cations, so they compare only between sites with like neighbours, and to about 0.03 electron. In our tests an imbalance of under 0.2 electron followed the gradient poorly.", "At Y and Pd, a coarser mesh of k-points may change the gradient by up to a quarter, or by 0.04 × 10²¹ V/m² where it is small.", "The remaining notes are on the crystal's structure and ground state.", "The crystal lies 91 meV per atom above another structure of this formula, one from the Materials Project in space group F-43m.", "Spin–orbit coupling takes the ground state's density of states at the Fermi level from 0.08 to 0.06 per eV per atom."]}, "run_times": {"this_property": ["Our DFT code, r²SCAN single point with electric field gradients, 2 runs (6 atoms, 800 eV cutoff): 2.1 min (1,764 k-points) and 3.4 min (3,300 k-points) on 4 vCPUs (Intel Xeon).", "Our DFT code, r²SCAN single point (6 atoms, 847 k-points): 32 s on 4 vCPUs (Intel Xeon).", "Together these used 24 vCPU-minutes."]}}